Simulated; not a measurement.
{"formula": "AsSe2", "space_group": "C2/m", "property": "lattice thermal conductivity", "of": {"temperature_K": 300}, "method": {"name": "harmonic phonons by finite displacements in r²SCAN+rVV10", "program": "Our DFT code for the forces and phonopy 4.13 for the interpolation, with our own scripts for the force constants and sums", "known_error": "In our tests of r²SCAN, 11 of 136 crystals with a measured structure had an imaginary mode, and in 7 crystals whose lowest mode was at 20i to 73i cm⁻¹, VASP's lay within 9 cm⁻¹ of it."}, "caution": "Some of these results are doubtful; see the notes after them.", "values": {"conductivity_W_per_m_K": null}, "structure": {"cell": {"a": 15.691, "b": 3.849, "c": 12.05, "beta": 124.97}, "sites": [["As", "4i", 0.1293, 0, 0.4377], ["As", "4i", 0.1836, 0, 0.0597], ["Se", "4i", 0.1675, 0, 0.8498], ["Se", "4i", 0.2973, 0, 0.6496], ["Se", "4i", 0.4084, 0, 0.4375], ["Se", "4i", 0.467, 0, 0.0671]], "relaxed_in": "r²SCAN+rVV10", "starting_structure": "a guess, made by putting other elements into another crystal's structure, and relaxing or resizing it with learned potentials"}, "ground_state": {"method": "r²SCAN+rVV10", "program": "our DFT code", "energy_above_hull_meV_per_atom": 37, "magnetic_order": "none"}, "notes_on_the_results": {"notes": ["No conductivity was calculated, since the Boltzmann equation needs every phonon to be real.", "There are imaginary modes at 6 of the 6 wavevectors that were calculated. The lowest calculated mode is 76i cm⁻¹ at Γ. It has 66% of its kinetic energy on As and 34% on Se, and moves the atoms mostly along b. As moves furthest. So the crystal would distort at 0 K, unless zero-point motion prevents it. Heat can make such a structure stable, which harmonic phonons can't show.", "The remaining notes are on the crystal's structure and ground state.", "Another structure of this formula, one from Alexandria in space group C2, lies 22 meV per atom below the crystal.", "At its size, the gap in r²SCAN+rVV10 is typically 20 to 40% too narrow, by our tests, and can be under half the real one."]}, "run_times": {"this_property": ["Our DFT code, r²SCAN+rVV10 single point, 97 runs: from 28 s (12 atoms, 256 k-points) to 1.8 min (24 atoms, 128 k-points) on 16 vCPUs (AMD EPYC), summing to 1.7 h.", "Our DFT code, r²SCAN DFPT permittivity and Born charges with their ground state (12 atoms, 120 k-points, 540-point k-mesh for the density and further k-points of its own for the field's response): 2.3 min on 16 vCPUs (AMD EPYC).", "phonopy, phonon spectrum and thermal properties from given force constants (12 atoms): 5 s on 4 vCPUs (AMD EPYC).", "phonopy, phonon density of states from given force constants (12 atoms): 3 s on 4 vCPUs (AMD EPYC).", "Together these used 28 vCPU-hours."]}}